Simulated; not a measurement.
{"formula": "Fr3CoO3", "space_group": "P2_1/m", "property": "electric field gradients and quadrupole couplings", "method": {"name": "r²SCAN+U+rVV10 (U = 2.3 eV on Co)", "program": "dft", "known_error": "In our tests on 74 crystals, none a known magnet or with a U, 83 quadrupole couplings lay typically 10% from the measured ones, but small ones can be far off, and in four salts with nearly degenerate d orbitals Fe's Mössbauer splittings were mostly 1.6 to 3 times too large."}, "notes": ["The gradients are for atoms at rest. Vzz is the tensor's principal value of largest size. A coupling is the size of eQVzz/h, for the isotope's tabulated quadrupole moment Q (Stone, IAEA, INDC(NDS)-0833, 2021). A site's number counts its element's sites in the structure's order.", "We haven't compared a gradient at Fr1, Fr2 and Fr3 with measurement, so the known error doesn't cover it.", "The gradients are those of the magnetic state, whose order, uneven filling of the orbitals or slight distortion can give a site a gradient or an asymmetry that the structure's symmetry forbids. Where it makes a site's atoms differ, the largest is given. An NQR line leaves out the hyperfine field of that order, which would split it.", "The values leave out spin–orbit coupling.", "The remaining notes are on the crystal's structure and ground state.", "Nearly all the compounds of Fr from which the hull is built are copies of like elements' compounds, so a missing competing phase is likelier than usual.", "In our tests on oxides, the gap in r²SCAN with a U missed measured ones by 0.5 eV on average, and was about as often too wide as too narrow.", "r²SCAN+U+rVV10 can choose the wrong magnetic order, or give one to a crystal that really has none."], "caution": "The crystal's structure or ground state is in some doubt; see the notes after the results.", "structure": {"cell": {"a": 7.694, "b": 6.157, "c": 7.912, "beta": 101.52}, "sites": [["Fr", "2e", 0.0967, 0.25, 0.3051], ["Fr", "2e", 0.6244, 0.25, 0.4099], ["Fr", "2e", 0.6776, 0.25, 0.9192], ["Co", "2e", 0.2008, 0.25, 0.7792], ["O", "2e", 0.2932, 0.25, 1.002], ["O", "2e", 0.3573, 0.25, 0.6383], ["O", "2e", 0.9729, 0.25, 0.6828]], "relaxed_in": "r²SCAN+U+rVV10 (U = 2.3 eV on Co)", "starting_structure": "a guess, made by putting other elements into another crystal's structure, with its cell estimated from like compounds, by learned potentials and a fit to DFT's volumes"}, "values": {"sites": {"Fr1": {"Vzz_1e21_V_per_m2": 33.0, "asymmetry": 0.32}, "Fr2": {"Vzz_1e21_V_per_m2": -19.2, "asymmetry": 0.58}, "Fr3": {"Vzz_1e21_V_per_m2": 27.3, "asymmetry": 0.2}, "Co": {"Vzz_1e21_V_per_m2": 11.0, "asymmetry": 0.43, "Vzz_axis": "along b", "isotope": "59Co", "quadrupole_coupling_size_MHz": 112, "highest_NQR_line_MHz": 23.5}, "O1": {"Vzz_1e21_V_per_m2": -3.17, "asymmetry": 0.44, "isotope": "17O", "quadrupole_coupling_size_MHz": 1.96, "highest_NQR_line_MHz": 0.568}, "O2": {"Vzz_1e21_V_per_m2": -3.34, "asymmetry": 0.6, "isotope": "17O", "quadrupole_coupling_size_MHz": 2.07, "highest_NQR_line_MHz": 0.584}, "O3": {"Vzz_1e21_V_per_m2": -2.69, "asymmetry": 0.49, "isotope": "17O", "quadrupole_coupling_size_MHz": 1.66, "highest_NQR_line_MHz": 0.479}}}, "ground_state": {"method": "r²SCAN+U+rVV10", "program": "dft", "energy_above_hull_meV_per_atom": 0, "magnetic_order": "antiferromagnetic"}, "notes_on_the_results": {"notes": ["By Löwdin's projections, Co's d orbitals hold 7.07 electrons, and dxy + dx²−y² − (dxz + dyz)/2 − dz² is −0.36, with z along the axis of Vzz. These counts move charge from anions to cations, so they compare only between sites with like neighbours, and to about 0.03 electron. A positive imbalance makes Vzz more positive, but uneven p orbitals, which aren't counted, often outweigh it.", "The remaining notes are on the crystal's structure and ground state.", "The electrons with a U may settle in several states, and this is the lowest that a search found in this cell."]}, "run_times": {"this_property": ["r²SCAN+U+rVV10 single point with electric field gradients (28 atoms, 60 k-points, spin-polarised): 2.2 min on 16 vCPUs (Intel Xeon).", "r²SCAN+U+rVV10 single point (28 atoms, 60 k-points, spin-polarised): 3.5 min on 16 vCPUs (Intel Xeon).", "Together these used 92 vCPU-minutes."]}}